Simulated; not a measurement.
{"formula": "Mg5P8", "space_group": "C2/m", "property": "spin–orbit splittings at the band edges", "method": {"name": "r²SCAN with spin–orbit coupling", "program": "dft", "known_error": "In our tests on 11 semiconductors with no atom heavier than tellurium, r²SCAN's split-off energies were typically 5% under the measured ones (in Carrier and Wei, arXiv:cond-mat/0403409), while its gaps are usually too narrow, and its spin splittings have had only one test against measurement (Sakano et al., arXiv:1205.3005)."}, "notes": ["The bands, and so the gap, were made self-consistent with spin–orbit coupling, with no atom moved.", "The crystal has an inversion, which with time reversal keeps every level twofold, so no band's spins are split.", "Coordinates of k are in the reciprocal axes of the conventional cell."], "structure": {"cell": {"a": 6.421, "b": 11.102, "c": 7.023, "beta": 107.72}, "sites": [["Mg", "2a", 0, 0, 0], ["Mg", "4g", 0, 0.331, 0], ["Mg", "4h", 0, 0.1666, 0.5], ["P", "4i", 0.2576, 0, 0.7447], ["P", "4i", 0.4461, 0, 0.3322], ["P", "8j", 0.2418, 0.3386, 0.7467]], "relaxed_in": "r²SCAN", "starting_structure": "a guess, made by putting other elements into another crystal's structure, and relaxing or resizing it with learned potentials"}, "values": {"r²SCAN_gap_without_the_coupling_eV": 0.85, "r²SCAN_gap_with_the_coupling_eV": 0.85, "valence_top_at": "near k = (0.33, 1, −0.35)", "conduction_bottom_at": "near k = (0.64, 0, 0.01)", "valence_spin_splitting_meV": 0, "valence_spin_splitting_coefficient_α_eV_Å": 0, "conduction_spin_splitting_meV": 0, "conduction_spin_splitting_coefficient_α_eV_Å": 0}, "ground_state": {"method": "r²SCAN", "program": "dft", "energy_above_hull_meV_per_atom": 77, "magnetic_order": "none"}, "notes_on_the_results": {"notes": ["Without the coupling, neither edge is a threefold level that lies clear of the other bands, so no split-off energy is given.", "The remaining notes are on the crystal's structure and ground state.", "At its size, the gap in r²SCAN is typically 20 to 40% too narrow, by our tests, and can be under half the real one."]}, "run_times": {"this_property": ["r²SCAN+SOC single point with band energies (13 atoms, 63 k-points, with a search for the band edges over many further k-points): 15 s on 16 vCPUs (AMD EPYC)."]}}